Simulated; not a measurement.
{"formula": "Ca2ZnSn2", "space_group": "C2/m", "property": "optical response and colour of a metal", "method": {"name": "r²SCAN", "program": "dft", "known_error": "In our tests on 21 metals, its reflectance near 633 nm missed the measured one by 4 percentage points in the median, but by 19 to 28 in copper, TiN and AuAl₂, and in an earlier test by 38 in VN."}, "notes": ["The spectrum is that of independent particles, without local fields or spin–orbit coupling. The free electrons' damping isn't calculated, but taken as 0.1 eV. The transitions between bands are smeared by 0.1 eV, and their lifetimes, which would smooth peaks and dips, are left out.", "A reflectance is a flat surface's at normal incidence, and the colour is that of its mirror reflection in daylight. They and ε are means over polarisations. The film is free-standing and has that mean ε, and the sunlight is AM1.5G. The sphere is far smaller than the wavelength, and a value for a range is a mean over photon energy.", "The lowest plasmon is taken as the first energy at which ε₁ rises through zero with an ε₂ under 2, or under 5 if that zero is sharp. The strongest peak of energy loss can lie far higher. Over 8 eV ε₁ often grazes zero, so the plasmon can be many eV wide, and another zero could have counted. Its energy hasn't been tested against measurement."], "values": {"unscreened_plasma_energy_of_free_electrons_eV": 1.8, "least_unscreened_plasma_energy_over_polarisations_eV": 1.45, "polarisation_of_plasmon_and_onset": "in the direction in which the crystal conducts best", "lowest_plasmon_eV": 12.64, "interband_onset_eV": null, "reflectance_percent": {"450 nm": 57, "550 nm": 53, "633 nm": 53, "650 nm": 53}, "permittivity_at_633_nm": {"ε1": 11, "ε2": 27}, "interband_ε2": {"0.5 eV": 15, "0.75 eV": 18, "1 eV": 17, "1.25 eV": 16, "1.5 eV": 18, "2 eV": 26, "3 eV": 18, "5 eV": 5.3}, "colour_CIELAB": {"L*": 78, "a*": 1, "b*": -3, "C*": 3}, "sunlight_absorbed_by_an_opaque_piece_percent": 49, "daylight_through_a_10_nm_film_percent": 18, "width_of_hyperbolic_range_eV": 0.0, "absorption_of_a_small_sphere_in_water_um2_per_um3": {"400 to 700 nm": 11, "700 to 1350 nm": 3.8}, "mean_interband_ε2_from_800_to_2500_nm": 17}, "structure": {"cell": {"a": 11.258, "b": 4.773, "c": 11.161, "beta": 118.15}, "sites": [["Ca", "4i", 0.0122, 0, 0.3331], ["Ca", "4i", 0.18, 0, 0.1031], ["Zn", "4i", 0.2827, 0, 0.6502], ["Sn", "4i", 0.3535, 0, 0.4366], ["Sn", "4i", 0.4771, 0, 0.1199]], "relaxed_in": "r²SCAN", "starting_structure": "a calculated one from the Alexandria database"}, "ground_state": {"method": "r²SCAN", "program": "dft", "energy_above_hull_meV_per_atom": 34, "magnetic_order": "none"}, "notes_on_the_results": {"notes": ["The free electrons' plasma energy is 1.80 eV (2.2 along b, 1.7 at 15° from a and 1.4 at 13° from c). The plasmon is given for light polarised in the direction in which the crystal conducts best. That polarisation's ε₁ first rises through zero at 0.45 eV, but with an ε₂ of 24 that is too damped to count as a plasmon. The lowest zero that is sharp, or has little loss, is the plasmon at 12.64 eV.", "Up to 8 eV, the mean ε₂ of the transitions between bands has a local peak of 27 at 2.0 eV. For light polarised in the direction in which the crystal conducts best, the ε₂ of the transitions between bands is already over 1 at 0.3 eV, the lowest energy that is looked at, so no onset is given. A clear window, in which it stays under 1 just above the plasmon, is looked for only where the plasmon lies under 5 eV.", "At 633 nm, by axis, ε is 5.9 + 34i at 10° from c, 12 + 17i along b and 15 + 30i at 18° from a. Depending on the polarisation, the reflectance runs from 46 to 60%, a contrast of 14 points.", "The absorption of a small sphere of it in water has no strong, clear peak between 0.5 and 5 eV, but rises to 100 μm² per μm³ by 5 eV. The sphere's plasmon needs ε₁ near −3.5 and a small ε₂.", "From 2.10 eV to 3.01 eV, ε₁ is negative for one polarisation and positive for another, and that is the widest of several such stretches. But to count as hyperbolic it has to be larger in size than ε₂ in both, and no such range is 0.05 eV wide. Within that stretch it comes nearest at 2.56 eV, where ε is −3.8 + 19i at 16° from c and 4.4 + 22i along b."]}, "run_times": {"this_property": ["r²SCAN single point with independent-particle optics (10 atoms, 240 k-points, 120-point k-mesh for the optics, 154 bands, k·p interpolation between the k-points): 60 s on 16 vCPUs (Intel Xeon)."]}}